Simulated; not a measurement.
{"formula": "Ba3Ga2Ge3", "space_group": "Cmcm", "property": "relaxed structure and formation energy", "method": {"name": "r²SCAN", "program": "dft", "known_error": "On alloys and other crystals with few anions or none in our tests, it missed measured formation enthalpies by 0.05 eV per atom and volumes by 1.5% on average. Its competing phases and elements may have used any of our builds. Put on one zero, their energies agreed within 0.13 meV per atom in nine of ten, but about one magnetic run in fifty ended in another state."}, "notes": ["A learned potential took the relaxation's first steps, and DFT finished it. No distortion of lower symmetry was looked for, except any that an order of spins or orbitals brings, so the crystal may be unstable against one.", "The hull is built from a list of measured and predicted phases of these elements, in the same method. Most of those were relaxed by a learned potential and then loosely by DFT, which in a few left the potential's cell as it was.", "The states at the Fermi level are averaged over about 0.1 eV.", "A label such as Ba1 counts that element's sites, in the structure's order.", "The formation energy is relative to bcc Ba, α-Ga and diamond Ge.", "Our list of phases has no other structure of this formula, so none was compared."], "structure": {"cell": {"a": 4.653, "b": 12.838, "c": 15.351}, "sites": [["Ba", "4c", 0, 0.1493, 0.25], ["Ba", "8f", 0, 0.4281, 0.103], ["Ga", "8f", 0, 0.2653, 0.5979], ["Ge", "4c", 0, 0.842, 0.25], ["Ge", "8f", 0, 0.1569, 0.0443]], "relaxed_in": "r²SCAN", "before_relaxation": {"source": "a calculated one from the Alexandria database", "space_group": "Cmcm", "cell": {"a": 4.699, "b": 12.825, "c": 15.507}, "sites": [["Ba", "4c", 0, 0.1469, 0.25], ["Ba", "8f", 0, 0.4273, 0.1041], ["Ga", "8f", 0, 0.2674, 0.5992], ["Ge", "4c", 0, 0.8444, 0.25], ["Ge", "8f", 0, 0.1543, 0.0433]]}}, "values": {"formation_energy_eV_per_atom": -0.604, "energy_above_hull_meV_per_atom": 61, "cohesive_energy_eV_per_atom": 3.53, "band_gap_eV": 0.0, "states_at_fermi_level_per_eV_per_atom": 0.27, "unenhanced_sommerfeld_coefficient_mJ_per_K2_per_mol_of_atoms": 0.63, "density_g_per_cm3": 5.57, "volume_Å3_per_atom": 28.66, "magnetic_order": "none", "dimensions_of_bonding": 3, "is_polar": false, "nearest_neighbours_Å": {"Ga–Ge": 2.59, "Ba–Ge": 3.16, "Ba–Ga": 3.4}, "neighbours": {"Ba1": "5 Ge (2 at 3.16, 2 at 3.40 and 1 at 3.95 Å), 4 Ga at 3.47 Å and 6 Ba (2 at 4.23 and 4 at 4.31 Å)", "Ba2": "4 Ga (2 at 3.40, 1 at 3.73 and 1 at 3.94 Å), 7 Ge (4 at 3.42, 1 at 3.60 and 2 at 3.85 Å) and 4 Ba (1 at 3.66, 1 at 4.23 and 2 at 4.31 Å)", "Ga": "4 Ge (1 at 2.59, 2 at 2.66 and 1 at 2.71 Å), 6 Ba at 3.40 to 3.94 Å and 2 Ga at 3.82 Å", "Ge1": "2 Ga at 2.71 Å (119° apart) and 7 Ba (2 at 3.40, 4 at 3.42 and 1 at 3.95 Å)", "Ge2": "3 Ga (1 at 2.59 and 2 at 2.66 Å), 6 Ba at 3.16 to 3.85 Å and 2 Ge at 3.60 Å"}, "lowest_mixture_of_other_formulas": [{"formula": "BaGaGe", "space_group": "P6_3/mmc", "share_of_atoms": 0.75, "formation_energy_eV_per_atom": -0.647, "structure_is_from": "the Materials Project"}, {"formula": "BaGe", "space_group": "Cmcm", "share_of_atoms": 0.25, "formation_energy_eV_per_atom": -0.719, "structure_is_from": "the Materials Project"}], "energy_above_that_mixture_meV_per_atom": 61}, "notes_on_the_results": {"notes": ["No moments survive from a start with parallel spins.", "It has no gap, as the valence and conduction bands overlap, by at least 0.54 eV."]}, "run_times": {"relaxation_and_ground_state": ["The learned potential PET-MAD, first guess at the structure, which DFT may not use (16 atoms): 16 s on 4 vCPUs (AMD EPYC).", "r²SCAN single point, 2 runs (16 atoms): 22 s (80 k-points, light settings) and 39 s (24 k-points, spin-polarised) on 4 vCPUs (AMD EPYC).", "r²SCAN single point, 2 runs (16 atoms): 9 s (80 k-points, spin-polarised, light settings) and 14 s (192 k-points) on 16 vCPUs (AMD EPYC).", "r²SCAN relaxation (16 atoms, 96 k-points, 8 steps): 24 s on 16 vCPUs (AMD EPYC).", "r²SCAN single point with band energies, 2 runs (16 atoms, 108 k-points): 15 s (bands at 25 k-points) and 31 s (bands at 118 k-points) on 16 vCPUs (AMD EPYC).", "Together these used 30 vCPU-minutes."]}}